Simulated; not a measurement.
{"formula": "MnAl", "space_group": "Pmma", "property": "orbital make-up of the electronic states", "method": {"name": "r²SCAN, with Löwdin's projections of the states", "program": "our DFT code", "known_error": "In our tests on 61 crystals, our DFT code and VASP agreed within 0.05 eV on a centre and 1 point on a share nine times in ten, but another choice of orbitals often changes a share by 10 to 60% of itself, and typically moves a centre by 0.1 eV, or by 0.3 for an early metal's d and 0.7 for a metal's p."}, "notes": ["Our DFT code projects the states on free atoms' orbitals, made orthogonal by Löwdin's method, and our own script averages over energy, so counts and shares are approximate.", "A shell's centre is the mean energy of the middle 80% of its filled states, over all its element's atoms, and its marks are the means around their 10% and 90% points. Its count includes its share of the bonds, so a formally empty shell has one too.", "Energies are from the Fermi level, and states are counted down to −12 eV, or −17 for Al 3p. A shell may have gaps between its marks, so its centre is a mean and needn't be a level. Weight in a distant band can pull a mark far out, and the centre too.", "Densities of states are of both spins, and are converged to about 5%, except beside narrow peaks and in dips. Those at the Fermi level are averaged over about 0.1 eV, so beside a steep edge they take in its tail.", "The rest of the states lies in shells that aren't named, such as most elements' outer s, or in no orbital, as between the atoms. Most metals' empty p shells aren't projected on, so their neighbours' counts and shares take in part of that weight.", "The remaining notes are on the crystal's structure and ground state.", "r²SCAN can give a metal moments that are too large, or that the real one lacks, and can choose the wrong order.", "r²SCAN's large moments on Mn made several metals' volumes over 5% too large in our tests."], "caution": "The crystal's structure or ground state is in some doubt; see the notes after the results.", "values": {"filled_shells": {"Mn 3d": {"electrons_per_atom": 5.8, "centre_eV": -2.68, "lower_mark_eV": -4.5, "upper_mark_eV": -0.9}, "Al 3p": {"electrons_per_atom": 2.5, "centre_eV": -3.85, "lower_mark_eV": -7.6, "upper_mark_eV": -1.0}}, "states_at_the_fermi_level_per_eV_per_atom": 0.47, "mean_states_per_eV_per_atom_in_ranges_from_the_fermi_level": {"−1.5 to 0 eV": 0.53, "−0.3 to 0 eV": 0.49, "0 to 0.3 eV": 0.54, "0 to 1.5 eV": 0.62}, "shares_at_the_fermi_level_percent": {"Mn 3d": 74, "Al 3p": 14, "the rest": 12}, "states_at_the_fermi_level_per_eV_per_atom_of_its_element": {"Mn 3d": 0.69, "Al 3p": 0.13}}, "structure": {"cell": {"a": 4.36, "b": 2.838, "c": 4.546}, "sites": [["Mn", "2e", 0.25, 0, 0.1928], ["Al", "2f", 0.25, 0.5, 0.6932]], "relaxed_in": "r²SCAN", "starting_structure": "a calculated one from the Open Quantum Materials Database"}, "ground_state": {"method": "r²SCAN", "program": "our DFT code", "energy_above_hull_meV_per_atom": 32, "magnetic_order": "antiferromagnetic"}, "notes_on_the_results": {"notes": ["Within 1.5 eV of the Fermi level the density of states, per eV and atom and averaged over about 0.1 eV, is highest (0.85) at the upper end of that range. Within 1.5 eV of the Fermi level it is lowest (0.36) at −0.95 eV.", "The remaining notes are on the crystal's structure and ground state.", "The crystal lies 32 meV per atom above another structure of this formula, one from the Materials Project in space group P4/mmm."]}, "run_times": {"this_property": ["Our DFT code, r²SCAN single point with density of states (8 atoms, 384 k-points, 2,760-point k-mesh for the density of states, spin-polarised): 17 s on 16 vCPUs (AMD EPYC)."]}}